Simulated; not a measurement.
{"formula": "ZrNbAl2", "space_group": "P4/mmm", "property": "electric field gradients and quadrupole couplings", "method": {"name": "r²SCAN", "program": "dft", "known_error": "In our tests on 74 crystals, 83 quadrupole couplings of various elements lay typically 10% from the measured ones, and within 25% four times in five, though small ones can be far off."}, "notes": ["The gradients are for atoms at rest. Vzz is the tensor's principal value of largest size. A coupling is the size of eQVzz/h, for the isotope's tabulated quadrupole moment Q (Stone, IAEA, INDC(NDS)-0833, 2021)."], "caution": "Some of these results are doubtful; see the notes after them.", "structure": {"cell": {"a": 4.144, "c": 4.172}, "sites": [["Zr", "1a", 0, 0, 0], ["Nb", "1c", 0.5, 0.5, 0], ["Al", "2e", 0, 0.5, 0.5]], "relaxed_in": "r²SCAN", "starting_structure": "a calculated one from the Alexandria database"}, "values": {"sites": {"Zr": {"Vzz_1e21_V_per_m2": 4.96, "asymmetry": 0.0, "isotope": "91Zr", "quadrupole_coupling_size_MHz": 21.1, "highest_NQR_line_MHz": 6.34}, "Nb": {"Vzz_1e21_V_per_m2": 4.95, "asymmetry": 0.0, "isotope": "93Nb", "quadrupole_coupling_size_MHz": 38.3, "highest_NQR_line_MHz": 6.38}, "Al": {"Vzz_1e21_V_per_m2": -2.77, "asymmetry": 0.08, "Vzz_axis": "along c", "isotope": "27Al", "quadrupole_coupling_size_MHz": 9.82, "highest_NQR_line_MHz": 2.94}}}, "ground_state": {"method": "r²SCAN", "program": "dft", "energy_above_hull_meV_per_atom": 103, "magnetic_order": "none"}, "notes_on_the_results": {"notes": ["By Löwdin's projections, Al's p orbital along the axis of Vzz holds 0.90 electrons, and the two across it 0.71 each on average. These counts move charge from anions to cations, so they compare only between sites with like neighbours, and to about 0.03 electron. In our tests an imbalance of under 0.2 electron followed the gradient poorly.", "At Zr and Nb, a coarser mesh of k-points may change the gradient by up to a quarter, or by 0.04 × 10²¹ V/m² where it is small."]}, "run_times": {"this_property": ["r²SCAN single point with electric field gradients (4 atoms, 13,718 k-points): 11 s on 16 vCPUs (Intel Xeon).", "r²SCAN single point with electric field gradients (4 atoms, 5,488 k-points): 30 s on 4 vCPUs (Intel Xeon).", "r²SCAN single point (4 atoms, 2,816 k-points): 25 s on 4 vCPUs (Intel Xeon).", "Together these used 6.6 vCPU-minutes."]}}